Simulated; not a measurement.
{"formula": "Ce4Mn4O11", "space_group": "Pm", "property": "magnetic ground state among collinear orders", "method": {"name": "r²SCAN+U (U = 1 eV on Ce and 1.7 eV on Mn)", "program": "dft", "known_error": "On oxides and halides with a U in our tests, it told rightly whether a magnet has a net moment or is an antiferromagnet in 158 of 184, missed measured ordered moments by 0.3 μB on average, and gave an order to 10 of 11 that really have none."}, "notes": ["The moments are spins alone, and a site's is that within a sphere whose radius is about 0.4 of its atom's shortest bond.", "A label such as Ce1 counts that element's sites, in the structure's order.", "In our tests on oxides, the gap in r²SCAN with a U missed measured ones by 0.5 eV on average, and was about as often too wide as too narrow."], "caution": "Some of these results are doubtful; see the notes after them.", "structure": {"cell": {"a": 5.525, "b": 7.918, "c": 5.708, "beta": 90.32}, "sites": [["Ce", "1a", 0, 0, 0], ["Ce", "1a", 0.4735, 0, 0.5038], ["Ce", "1b", 0.4936, 0.5, 0.5893], ["Ce", "1b", 0.9559, 0.5, 0.1062], ["Mn", "2c", 0.484, 0.2421, 0.045], ["Mn", "2c", 0.9804, 0.2513, 0.5481], ["O", "1a", 0.5912, 0, 0.0883], ["O", "1a", 0.8834, 0, 0.5807], ["O", "1b", 0.0795, 0.5, 0.5175], ["O", "2c", 0.1965, 0.2095, 0.2346], ["O", "2c", 0.2902, 0.2075, 0.7657], ["O", "2c", 0.6691, 0.3136, 0.3201], ["O", "2c", 0.7497, 0.313, 0.851]], "relaxed_in": "r²SCAN+U (U = 1 eV on Ce and 1.7 eV on Mn)", "starting_structure": "a calculated one from the Open Quantum Materials Database"}, "values": {"magnetic_order": "ferrimagnetic", "kind_of_order_is_decided_in_this_method": false, "net_moment_μB_per_formula_unit": 4.0, "magnetisation_T": 0.19, "site_moments_μB": {"Ce1": 0.94, "Ce2": 0.94, "Ce3": 0.9, "Ce4": 0.92, "Mn1": [3.34, -3.34], "Mn2": [4.0, -4.0], "O4": [0.02, -0.02], "O5": [0.02, -0.02], "O6": [0.01, -0.01], "O7": [0.01, -0.01]}, "list_of_orders": [{"order": "the ground state's order (spins opposed in all of the Mn1–Mn1 pairs at 3.84 Å, all of the Mn2–Mn2 pairs at 3.95 Å, none of the Mn1–Mn2 pairs at 3.96 Å, all of the Mn2–Mn2 pairs at 4.00 Å, none of the Ce3–Ce4 pairs at 3.76 Å, none of the Ce1–Ce2 pairs at 3.87 Å and none of the Ce2–Ce3 pairs at 4.01 Å)", "energy_meV_per_magnetic_atom": -25}, {"order": "spins opposed in all of the Mn1–Mn1 pairs at 3.84 Å, all of the Mn2–Mn2 pairs at 3.95 Å, none of the Mn1–Mn2 pairs at 3.96 Å, all of the Mn2–Mn2 pairs at 4.00 Å, none of the Ce3–Ce4 pairs at 3.76 Å, none of the Ce1–Ce2 pairs at 3.87 Å and all of the Ce2–Ce3 pairs at 4.01 Å", "energy_meV_per_magnetic_atom": -25}, {"order": "spins opposed in all of the Mn1–Mn1 pairs at 3.84 Å, all of the Mn2–Mn2 pairs at 3.95 Å, none of the Mn1–Mn2 pairs at 3.96 Å, all of the Mn2–Mn2 pairs at 4.00 Å, none of the Ce3–Ce4 pairs at 3.76 Å, all of the Ce1–Ce2 pairs at 3.87 Å and none of the Ce2–Ce3 pairs at 4.01 Å", "energy_meV_per_magnetic_atom": -25}, {"order": "Ce opposed to Mn", "energy_meV_per_magnetic_atom": -8.8}, {"order": "parallel spins", "energy_meV_per_magnetic_atom": 0}, {"order": "spins opposed in all of the Mn1–Mn1 pairs at 3.84 Å, all of the Mn2–Mn2 pairs at 3.95 Å, all of the Mn1–Mn2 pairs at 3.96 Å, all of the Mn2–Mn2 pairs at 4.00 Å, all of the Ce3–Ce4 pairs at 3.76 Å, all of the Ce1–Ce2 pairs at 3.87 Å and all of the Ce2–Ce3 pairs at 4.01 Å", "energy_meV_per_magnetic_atom": 14.6}]}, "ground_state": {"method": "r²SCAN+U", "program": "dft", "energy_above_hull_meV_per_atom": 93}, "notes_on_the_results": {"notes": ["By their coarse meshes of k-points, the list's energies can be several meV off.", "One compound that might be among its lowest competing phases, Ce₁₆O₂₇ (from the Materials Project, space group P1, with 86 atoms in its primitive cell), went uncalculated, so the energy above the hull may be too low.", "The magnetic order is undecided, since the lowest states are too close to rank with confidence. One of them has a net moment of 2.0 μB per formula unit, and the values are for another. Mn spins are opposed in all of the Mn1–Mn1 pairs at 3.83 Å and in all of the Mn2–Mn2 pairs at 3.94 Å. The pairs of Mn spins that O bridges at over 140° are Mn–O–Mn at 3.83 to 3.98 Å (143 to 148°), all opposed; and Mn–O–Mn at 3.96 Å (144 to 153°) and 4.01 Å (153°), all parallel.", "This is the lowest state found from 58 collinear starts. The list's distances and energies, per Ce or Mn atom, are from rougher runs with fewer k-points, on the structure relaxed from parallel spins. With the two compared states relaxed and with the full k-points, this state lies 22 meV per Ce or Mn atom below parallel spins. The list leaves out further states, from −25 up.", "An order of the f orbitals shifts atoms by up to 0.02 Å, which is averaged out in the structure that is given. Before that averaging, Ce2 has 8 O at 2.30 to 2.93 Å.", "The electrons with a U may settle in several states, and this is the lowest that a search found in this cell. The orbitals with a U have less symmetry than the starting structure, and the atoms were free to follow. The moment on Ce is the spin alone, without the orbital moment, which opposes the spin and is usually larger."]}}